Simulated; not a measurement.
{"series": "on amorphous InGaZnO₄ with 6.9 OH per nm²: first ZrL₄ binds at O–H and loses L as HL; and in this step the grafted group loses L as HL to another O–H", "what_changes": "the ligand L", "about": "These values are gathered from the members' own records, and the series may have further members that aren't given here. A pair of members is compared in the methods that have both. The methods disagree on it if two put it in opposite orders, each by more than any stated margin, and it's otherwise too close to tell if one is within that margin. Signs are counted likewise. A percentage is null where the mean size is within the margin. Agreement between methods doesn't show that they're right.", "quantities": [{"quantity": "the reaction energy, in eV", "methods_and_checks": ["Plane-wave PAW DFT on slabs in the DFT code, with no zero-point terms. A learned potential proposed the structures, r²SCAN+rVV10 converged them, and any other method is a single point on those. This sort of step missed our check against measurements. Against 4 measured apparent activation energies, of silanes with silica's OH and of water with Al–CH₃, with zero-point terms added, r²SCAN+rVV10 was off by 0.27 eV on average (31% of their mean size), and too low in 2. On the same structures the error was 0.26 eV (30%) in HSE06-D3(BJ), 0.28 eV (33%) in rev-vdW-DF2, 0.48 eV (56%) in RPBE. Of 5 differences over 0.3 eV between those cases, r²SCAN+rVV10 had the right sign in 3, and was off by 0.45 eV (55%) on average. One reference was measured in supercritical CO₂, and one is our slope through two measured rates. No barrier of a metal precursor, or on a nitride, was checked. As a rough test of energies, one molecule's ligand exchanges in r²SCAN+rVV10 released this share of a whole cycle's measured heat, which includes the film's condensation: 72% for Al₂O₃. RPBE has no dispersion term, so can put a state that dispersion binds, as it does a large adsorbed molecule, far too high. The methods' agreement is therefore also counted without it."], "members": [{"member": "Cl", "note": "Its own record lists a doubt. On a finer k-mesh, r²SCAN+rVV10 gives 1.55 eV. Its path starts with a bond already parted, so its barrier may be only a later part's. It lies at whichever site of one amorphous patch its own search chose, so a difference from another member can be that of their sites.", "r²SCAN+rVV10": 1.53, "HSE06-D3(BJ)": 1.49, "rev-vdW-DF2": 1.34, "RPBE": 0.98, "ωB97M-V": 1.43}, {"member": "NEtMe", "note": "Its own record lists a doubt. Its step draws two distant sites together, and its energies may be far lower at a closer pair. It lies at whichever site of one amorphous patch its own search chose, so a difference from another member can be that of their sites.", "r²SCAN+rVV10": 0.49, "HSE06-D3(BJ)": 0.37, "rev-vdW-DF2": 0.33, "RPBE": -0.96}, {"member": "NMe₂", "note": "Its own record lists a doubt. Its step draws two distant sites together, and its energies may be far lower at a closer pair. It lies at whichever site of one amorphous patch its own search chose, so a difference from another member can be that of their sites.", "r²SCAN+rVV10": 0.13, "HSE06-D3(BJ)": 0.06, "rev-vdW-DF2": -0.05, "RPBE": -0.78}], "agreement": {"margin": 0.03, "all methods but RPBE": {"on_each_member's_sign": {"agree": 2, "disagree": 1}, "on_each_pair's_order": {"agree": 3, "disagree": 0}}, "all methods": {"on_each_member's_sign": {"agree": 1, "disagree": 2}, "on_each_pair's_order": {"agree": 2, "disagree": 1}}, "HSE06-D3(BJ) against r²SCAN+rVV10": {"on_each_member's_sign": {"agree": 3, "disagree": 0}, "on_each_pair's_order": {"agree": 3, "disagree": 0}, "mean_difference": -0.0767, "mean_absolute_difference_as_percent_of_the_mean_size": 10.7, "mean_absolute_difference_in_changes_between_members_as_percent_of_their_mean_size": 5.7}, "rev-vdW-DF2 against r²SCAN+rVV10": {"on_each_member's_sign": {"agree": 2, "disagree": 1}, "on_each_pair's_order": {"agree": 3, "disagree": 0}, "mean_difference": -0.177, "mean_absolute_difference_as_percent_of_the_mean_size": 24.7, "mean_absolute_difference_in_changes_between_members_as_percent_of_their_mean_size": 2.1}, "RPBE against r²SCAN+rVV10": {"on_each_member's_sign": {"agree": 1, "disagree": 2}, "on_each_pair's_order": {"agree": 2, "disagree": 1}, "mean_difference": -0.97, "mean_absolute_difference_as_percent_of_the_mean_size": 135.3, "mean_absolute_difference_in_changes_between_members_as_percent_of_their_mean_size": 64.3}}}]}